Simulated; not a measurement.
{"formula": "Bi2ZnB2O7", "space_group": "Pba2", "property": "the band gap as a Kohn–Sham gap plus an explicit derivative discontinuity", "method": {"name": "the GLLB-SC potential, starting from the crystal as relaxed in r²SCAN", "program": "GPAW 26.7.0", "run_in": "GLLB-SC", "in_general": "Kuisma and colleagues' potential (2010) models exact exchange, and jumps when an electron is added. It runs self-consistently on the ground state's structure, in any antiferromagnetic order, without spin–orbit coupling. Against measured gaps (Tran and Blaha's list, 2017), at measured cells, ours err by 0.35 eV without bias for 29 common s–p semiconductors. They average 0.8 eV too high for 19 wide-gap insulators, and 0.9 too low for four copper(I) compounds. GPAW gives the levels and the discontinuity, and our own scripts find the band edges. Any check in JDFTx uses pseudopotentials from an atomic solver of our own, since it can't read GPAW's files."}, "structure": {"cell": {"a": 10.831, "b": 11.009, "c": 4.903}, "sites": [["Bi", "4c", 0.0155, 0.1873, 0.0023], ["Bi", "4c", 0.1801, 0.5326, 0], ["Zn", "4c", 0.2411, 0.2597, 0.5111], ["B", "4c", 0.015, 0.6271, 0.4575], ["B", "4c", 0.1159, 0.9802, 0.4974], ["O", "2a", 0, 0, 0.622], ["O", "2b", 0, 0.5, 0.3675], ["O", "4c", 0.0212, 0.6411, 0.7533], ["O", "4c", 0.0861, 0.2981, 0.3336], ["O", "4c", 0.1306, 0.672, 0.3158], ["O", "4c", 0.1346, 0.0234, 0.2424], ["O", "4c", 0.198, 0.9158, 0.6453], ["O", "4c", 0.2, 0.175, 0.8443]], "relaxed_in": "r²SCAN", "starting_structure": "a measured one from the Crystallography Open Database"}, "values": {"band_gap_in_GLLB-SC_in_eV": 4.68, "excess_of_the_least_direct_gap_over_the_band_gap_in_GLLB-SC_in_eV": 0.23}, "notes_on_the_results": {"notes": ["Band gap in GLLB-SC, by GPAW, on the structure that r²SCAN gave: 4.68 eV, indirect, from Γ to the zone-boundary point k = (0, 0, 0.5). The least direct gap is 4.91 eV, at the zone-boundary point k = (0, 0, 0.5). Here k is in the reciprocal axes of the conventional cell.", "The Kohn–Sham levels lie 3.40 eV apart, and the derivative discontinuity raises the empty ones by 1.29 eV.", "Band gap in r²SCAN itself, by our DFT code in the ground state: 2.96 eV, indirect, from Γ to the zone-boundary point k = (0, 0, 0.5)."]}, "run_times": {"this_calculation": ["GPAW, GLLB-SC ground state and band-edge search (48 atoms, 16 k-points): 47 min on 16 vCPUs (AMD EPYC)."]}}